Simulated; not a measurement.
{"formula": "ScCo4Sn6", "space_group": "I-42m", "property": "Bader charges", "method": {"name": "r²SCAN, with Bader's analysis of the density", "program": "our DFT code", "known_error": "In our tests on over 100 crystals, our DFT code's and VASP's mean charges of an element differed by 0.01 e in the median, and by about 0.3 e at most, in perchlorates, where our DFT code's match a calculation with all the electrons."}, "notes": ["Sites are numbered by element in the order of the structure's list, and are given only where an element's atoms differ by 0.05 e or more.", "A Bader charge is not an oxidation state: in a salt it's usually smaller, and in an alloy it also counts how the atoms share the space.", "Our own script averages the atoms' charges, and gives any maximum of the density on a bond between two like atoms of a non-metal or metalloid to those atoms.", "Electrons between the atoms, as in an electride, count as an atom's unless the density has a maximum there.", "The values leave out spin–orbit coupling.", "The remaining notes are on the crystal's structure and ground state.", "r²SCAN puts the magnetic metals Cr, Fe and Co too low in energy beside many of their compounds, so one that has been made can seem unstable, most of all where that element is among its competing phases. r²SCAN puts grey tin, the reference for Sn, about 0.1 eV per atom too far below white tin, the metal (against the real difference in Mehl et al., arXiv:2010.07168). So a metal's formation energy can be about 0.1 eV too high for each Sn atom, as our fit to measured intermetallics also finds, with a wide scatter. That changes its energy above the hull only where elemental Sn is a competing phase."], "caution": "The crystal's structure or ground state is in some doubt; see the notes after the results.", "values": {"mean_charges_e": {"Sc": 1.54, "Co": -0.53, "Sn": 0.1}, "charges_of_unlike_sites_e": {"Sn1": 0.13, "Sn2": 0.08}, "mean_basin_volumes_Å3": {"Sc": 12.8, "Co": 14.3, "Sn": 22.0}}, "structure": {"cell": {"a": 6.589, "c": 9.313}, "sites": [["Sc", "2a", 0, 0, 0], ["Co", "8i", 0.177, 0.177, 0.4284], ["Sn", "4c", 0, 0.5, 0], ["Sn", "8i", 0.1675, 0.1675, 0.7115]], "relaxed_in": "r²SCAN", "starting_structure": "a calculated one from the Open Quantum Materials Database"}, "ground_state": {"method": "r²SCAN", "program": "our DFT code", "energy_above_hull_meV_per_atom": 56, "magnetic_order": "ferromagnetic"}, "notes_on_the_results": {"notes": ["The remaining notes are on the crystal's structure and ground state.", "DFT often gives a metal weak moments that the real one lacks, so this one's may not be real."]}, "run_times": {"this_property": ["Our DFT code, r²SCAN single point with Bader charges (11 atoms, 432 k-points, spin-polarised): 49 s on 16 vCPUs (AMD EPYC)."]}}